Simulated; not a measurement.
{"material": "amorphous HfSiO₄ on Si", "family": "amorphous insulators on silicon, germanium and other cubic channels", "design": {"channel": "Si", "host": "Hf", "guest": "Si", "share": 0.5, "nitrogen": 0}, "what": "one periodic stack of amorphous HfSiO₄ and Si(001), with two interfaces", "formula": "Hf20O96Si108", "method": "A stack is periodic, with two abrupt interfaces on Si(001), and has no native oxide, interlayer, hydrogen or fixed charge. The insulator has just enough extra anions to take the electrons of the faces' cut bonds. The insulator was melted and quenched between the faces by the learned potential PET-MAD, with every mass set to 25 u, under restraints that keep the channel whole, its back bonds free of anions, the anions apart and the film unpolarised. Then r²SCAN relaxed it for up to about eight steps at one k-point, with the channel's inner planes held, and lined up the two sides by the potentials at their atoms. The insulator's edges are medians over 6 cells of the glass alone, which PET-MAD quenched and r²SCAN relaxed. They are from PBE0 with 1/ε∞ of exact exchange, in one snapshot of PET-MAD's zero-point and 300 K vibrations. The channel's edges are HSE06's at r²SCAN's lattice, with the valence edge raised as spin–orbit coupling raises r²SCAN's. The code is our DFT code, but for the channel's lattice and spin–orbit shift and the glass's ε∞, which are VASP's.", "check_against_measurements": {"summary": "This method failed its check, against internal photoemission from one group on 12 channels and photoemission from seven groups on silicon. Between channels, a change in the insulator's conduction edge over the channel's valence edge was 0.68 eV off (root mean square), where 0.5 was allowed and predicting no change gives 0.70. A change of insulator was 0.69 eV off for electrons, against 0.64, and 0.87 for holes, against 0.92. Without silica, both were about twice as far off as predicting no change. Against internal photoemission, the conduction edges of insulators other than silica lay 0.5 eV too low on silicon, on average, and 0.5 eV too high on germanium. Barriers for holes were 0.7 eV too high on average, and Al₂O₃'s and HfO₂'s on silicon 0.9 to 2.3 eV too high. Nine of the alloy channels weren't compared, SiGe among them. The channel's gap, which the barrier for electrons subtracts, is unchecked, as are the density, the permittivity and the bonds.", "properties": {}}, "caveats": ["The potential feels no long-range field, and it sets where the ions near the interface end up, and so the interface's dipole. Melting eight pairs again in r²SCAN moved their mean barriers by up to 0.7 eV, and the standard errors leave that out.", "A stack has a gap if r²SCAN gives it over 0.3 eV at its one k-point. The others are averaged in, and the mean is unsound if they are the majority.", "By our own rule, a cell is partly crystallised if its cations' strongest Bragg peak is over half a perfect crystal's. Glassy ones have 0.15 to 0.4 of it, and some lie between.", "The hybrid's gaps of these glasses can miss those of real films by about 2 eV either way. Silica's is 9.9 eV against a measured 8.9 (Afanas'ev and Stesmans, 2000)."], "against_photoemission": "This very pair wasn't compared. In the check's Si₀.₆Hf₀.₄O₂ on Si, the insulator's conduction edge over the channel's valence edge is 0.28 eV above one group's measured value, and the barrier for holes is 1.22 eV above one group's measured value. This design may miss by another amount.", "this_stack": {"electron_barrier_ev": 2.648, "hole_barrier_ev": 3.795, "r2scan_gap_at_one_k_point_ev": 1.256}, "mean_of_all_stacks": {"electron_barrier_ev": 2.075, "hole_barrier_ev": 4.368, "percent_with_a_gap": 100.0}, "partly_crystallised": false, "strongest_bragg_peak_of_the_cations": 0.16, "mean_atom_of_the_channel_faces": {"bonds_to_insulator_anions": 2.0, "bonds_to_insulator_cations": 0.0, "bonds_along_the_face": 0.0, "share_with_under_four_bonds": 0.0}, "largest_force_left_ev_angstrom": 0.085, "quench_ps": 13.8, "structure_from_learned_potential": {"lattice_angstrom": [[10.88, 0.0, 0.0], [0.0, 10.88, 0.0], [0.0, 0.0, 34.295]], "sites_fractional": [["Si", 0.9689, 0.9701, 0.3965], ["Si", 0.2633, 0.2829, 0.3961], ["Si", 0.9794, 0.4656, 0.3992], ["Si", 0.2809, 0.7733, 0.4006], ["Si", 0.4843, 0.9823, 0.3944], ["Si", 0.7602, 0.2693, 0.3977], ["Si", 0.4818, 0.4758, 0.3916], ["Si", 0.763, 0.765, 0.3988], ["Si", 0.1185, 0.3738, 0.355], ["Si", 0.3695, 0.1277, 0.3593], ["Si", 0.1234, 0.8673, 0.3607], ["Si", 0.3755, 0.6289, 0.3576], ["Si", 0.6243, 0.3691, 0.3545], ["Si", 0.8675, 0.121, 0.3588], ["Si", 0.6247, 0.8707, 0.3567], ["Si", 0.875, 0.6196, 0.3613], ["Si", 0.9958, 0.2435, 0.3175], ["Si", 0.2452, 0.9988, 0.3195], ["Si", 0.9996, 0.7441, 0.3194], ["Si", 0.2478, 0.5029, 0.3177], ["Si", 0.4964, 0.2448, 0.3169], ["Si", 0.7467, 0.9991, 0.3174], ["Si", 0.5001, 0.7484, 0.3169], ["Si", 0.7504, 0.5015, 0.318], ["Si", 0.125, 0.125, 0.2776], ["Si", 0.375, 0.375, 0.2776], ["Si", 0.125, 0.625, 0.2776], ["Si", 0.375, 0.875, 0.2776], ["Si", 0.625, 0.125, 0.2776], ["Si", 0.875, 0.375, 0.2776], ["Si", 0.625, 0.625, 0.2776], ["Si", 0.875, 0.875, 0.2776], ["Si", 0.0, 0.0, 0.2379], ["Si", 0.25, 0.25, 0.2379], ["Si", 0.0, 0.5, 0.2379], ["Si", 0.25, 0.75, 0.2379], ["Si", 0.5, 0.0, 0.2379], ["Si", 0.75, 0.25, 0.2379], ["Si", 0.5, 0.5, 0.2379], ["Si", 0.75, 0.75, 0.2379], ["Si", 0.125, 0.375, 0.1983], ["Si", 0.375, 0.125, 0.1983], ["Si", 0.125, 0.875, 0.1983], ["Si", 0.375, 0.625, 0.1983], ["Si", 0.625, 0.375, 0.1983], ["Si", 0.875, 0.125, 0.1983], ["Si", 0.625, 0.875, 0.1983], ["Si", 0.875, 0.625, 0.1983], ["Si", 0.0, 0.25, 0.1586], ["Si", 0.25, 0.0, 0.1586], ["Si", 0.0, 0.75, 0.1586], ["Si", 0.25, 0.5, 0.1586], ["Si", 0.5, 0.25, 0.1586], ["Si", 0.75, 0.0, 0.1586], ["Si", 0.5, 0.75, 0.1586], ["Si", 0.75, 0.5, 0.1586], ["Si", 0.125, 0.125, 0.119], ["Si", 0.375, 0.375, 0.119], ["Si", 0.125, 0.625, 0.119], ["Si", 0.375, 0.875, 0.119], ["Si", 0.625, 0.125, 0.119], ["Si", 0.875, 0.375, 0.119], ["Si", 0.625, 0.625, 0.119], ["Si", 0.875, 0.875, 0.119], ["Si", 0.9997, 0.0021, 0.0778], ["Si", 0.2476, 0.2478, 0.0806], ["Si", 0.0001, 0.5017, 0.0799], ["Si", 0.2477, 0.7485, 0.078], ["Si", 0.4994, 0.0042, 0.0805], ["Si", 0.747, 0.2479, 0.0772], ["Si", 0.5021, 0.5007, 0.0776], ["Si", 0.7512, 0.7461, 0.0798], ["Si", 0.1202, 0.37, 0.0422], ["Si", 0.3729, 0.1267, 0.0409], ["Si", 0.1216, 0.8734, 0.0375], ["Si", 0.374, 0.6239, 0.0376], ["Si", 0.6222, 0.3726, 0.0357], ["Si", 0.8718, 0.1227, 0.0364], ["Si", 0.6233, 0.8749, 0.0436], ["Si", 0.8744, 0.6204, 0.039], ["Si", 0.9793, 0.273, 0.9995], ["Si", 0.2744, 0.9795, 0.0018], ["Si", 0.9697, 0.7692, 0.9997], ["Si", 0.2581, 0.4754, 0.0029], ["Si", 0.465, 0.2716, 0.9984], ["Si", 0.7589, 0.9717, 0.0009], ["Si", 0.4858, 0.7748, 0.0024], ["Si", 0.7721, 0.4778, 0.9979], ["O", 0.2432, 0.0892, 0.7751], ["Hf", 0.7951, 0.7581, 0.7397], ["O", 0.1262, 0.0459, 0.5185], ["O", 0.4869, 0.6895, 0.4763], ["O", 0.379, 0.522, 0.7353], ["O", 0.9624, 0.7963, 0.6106], ["Hf", 0.6003, 0.6789, 0.6066], ["Si", 0.6581, 0.5296, 0.6868], ["O", 0.1307, 0.8717, 0.6576], ["O", 0.0088, 0.7306, 0.955], ["O", 0.8642, 0.7558, 0.6841], ["O", 0.7946, 0.5145, 0.672], ["O", 0.0446, 0.4643, 0.5285], ["O", 0.558, 0.5143, 0.4304], ["Si", 0.0681, 0.4453, 0.8489], ["O", 0.1239, 0.5377, 0.881], ["Hf", 0.1613, 0.4214, 0.4812], ["O", 0.0529, 0.5162, 0.8075], ["O", 0.7855, 0.2238, 0.8502], ["O", 0.1081, 0.654, 0.6946], ["O", 0.8909, 0.978, 0.6541], ["Hf", 0.4273, 0.7726, 0.889], ["Si", 0.2997, 0.6973, 0.5684], ["O", 0.378, 0.8854, 0.4079], ["O", 0.0525, 0.2185, 0.9621], ["O", 0.2888, 0.795, 0.8518], ["O", 0.8876, 0.6714, 0.8383], ["O", 0.0324, 0.1043, 0.7226], ["O", 0.0653, 0.2432, 0.654], ["O", 0.5582, 0.5936, 0.6559], ["O", 0.723, 0.803, 0.6233], ["O", 0.8766, 0.3757, 0.985], ["O", 0.4248, 0.2454, 0.7629], ["O", 0.6996, 0.7247, 0.7921], ["Hf", 0.9161, 0.8656, 0.9121], ["O", 0.0702, 0.7996, 0.8853], ["Hf", 0.5624, 0.867, 0.7934], ["O", 0.9327, 0.4017, 0.8632], ["O", 0.0362, 0.4972, 0.6305], ["O", 0.097, 0.0086, 0.5996], ["Si", 0.6072, 0.6151, 0.461], ["O", 0.2409, 0.1017, 0.6589], ["Hf", 0.0949, 0.1441, 0.474], ["O", 0.6935, 0.0103, 0.96], ["O", 0.1928, 0.266, 0.4391], ["O", 0.0279, 0.0353, 0.4347], ["O", 0.6732, 0.5586, 0.5719], ["O", 0.3646, 0.3904, 0.404], ["Hf", 0.4471, 0.2367, 0.5214], ["O", 0.8665, 0.8683, 0.4112], ["O", 0.3607, 0.1232, 0.5574], ["O", 0.1992, 0.7887, 0.5874], ["O", 0.3047, 0.5245, 0.4843], ["O", 0.8421, 0.362, 0.7911], ["Si", 0.9466, 0.3438, 0.531], ["O", 0.8985, 0.9205, 0.7626], ["O", 0.226, 0.0461, 0.9624], ["Hf", 0.1496, 0.642, 0.9252], ["Hf", 0.0874, 0.9925, 0.767], ["Hf", 0.554, 0.061, 0.9274], ["O", 0.1585, 0.3343, 0.8412], ["O", 0.4365, 0.7188, 0.5862], ["Hf", 0.4498, 0.6745, 0.7186], ["O", 0.3848, 0.8816, 0.9908], ["O", 0.5552, 0.3748, 0.5381], ["Si", 0.856, 0.8372, 0.6433], ["Si", 0.8128, 0.366, 0.837], ["O", 0.3007, 0.3323, 0.6786], ["Si", 0.0967, 0.8626, 0.6105], ["Hf", 0.9762, 0.5325, 0.6841], ["Si", 0.3396, 0.6695, 0.4817], ["O", 0.5708, 0.7382, 0.9643], ["O", 0.7938, 0.1457, 0.7454], ["Hf", 0.9372, 0.2591, 0.7548], ["O", 0.4448, 0.7684, 0.765], ["Si", 0.9849, 0.6463, 0.8028], ["O", 0.5923, 0.1329, 0.5052], ["Hf", 0.1249, 0.4344, 0.5874], ["Si", 0.7788, 0.0141, 0.7643], ["Si", 0.6591, 0.6602, 0.9347], ["Si", 0.1467, 0.8271, 0.844], ["Si", 0.1044, 0.0974, 0.9392], ["O", 0.7102, 0.4736, 0.8449], ["O", 0.0897, 0.7525, 0.8071], ["O", 0.3163, 0.6952, 0.9273], ["O", 0.9756, 0.2726, 0.49], ["O", 0.0178, 0.2746, 0.5668], ["O", 0.7, 0.7088, 0.4385], ["O", 0.4442, 0.9294, 0.9142], ["O", 0.0559, 0.4933, 0.439], ["O", 0.2264, 0.2772, 0.5154], ["O", 0.9253, 0.6502, 0.7593], ["O", 0.5709, 0.6291, 0.8978], ["Hf", 0.7084, 0.656, 0.8475], ["O", 0.3257, 0.7569, 0.6868], ["O", 0.1396, 0.1276, 0.8953], ["O", 0.679, 0.9172, 0.7446], ["O", 0.2515, 0.5576, 0.5748], ["O", 0.6475, 0.6439, 0.7194], ["O", 0.4772, 0.0218, 0.7878], ["O", 0.7269, 0.0176, 0.8097], ["O", 0.3632, 0.3777, 0.9878], ["O", 0.5007, 0.2058, 0.9577], ["O", 0.8057, 0.3835, 0.5368], ["O", 0.6772, 0.5444, 0.4958], ["Si", 0.5747, 0.1563, 0.4588], ["O", 0.9997, 0.9927, 0.9423], ["O", 0.9906, 0.3932, 0.7189], ["Hf", 0.1842, 0.1391, 0.5645], ["O", 0.6905, 0.2261, 0.4376], ["Si", 0.7513, 0.0805, 0.8532], ["O", 0.5649, 0.7965, 0.8473], ["O", 0.3004, 0.7327, 0.5222], ["O", 0.1212, 0.9659, 0.8292], ["O", 0.2342, 0.2928, 0.6053], ["O", 0.1718, 0.5255, 0.9684], ["Si", 0.3801, 0.1309, 0.7899], ["Hf", 0.4245, 0.3584, 0.7195], ["Hf", 0.0535, 0.0649, 0.6667], ["O", 0.4471, 0.2355, 0.4622], ["O", 0.7188, 0.5461, 0.9586], ["O", 0.35, 0.1627, 0.8352], ["O", 0.554, 0.0323, 0.4331], ["O", 0.768, 0.7367, 0.911], ["O", 0.6231, 0.082, 0.8765], ["O", 0.2601, 0.7219, 0.4449], ["O", 0.8444, 0.9851, 0.8752], ["Hf", 0.1689, 0.1566, 0.8391], ["O", 0.8521, 0.8591, 0.986], ["O", 0.8692, 0.3665, 0.4098], ["Si", 0.1805, 0.7819, 0.694], ["Si", 0.6754, 0.4619, 0.5358], ["Si", 0.2167, 0.2451, 0.6518], ["O", 0.0224, 0.1601, 0.7966], ["O", 0.5915, 0.4065, 0.702], ["O", 0.1534, 0.8689, 0.7309]]}, "structure_after_r2scan": {"lattice_angstrom": [[10.88, 0.0, 0.0], [0.0, 10.88, 0.0], [0.0, 0.0, 34.295]], "sites_fractional": [["Si", 0.9693, 0.9695, 0.3943], ["Si", 0.2702, 0.2812, 0.3945], ["Si", 0.9849, 0.4654, 0.3978], ["Si", 0.2833, 0.7776, 0.3987], ["Si", 0.4905, 0.9834, 0.3939], ["Si", 0.7651, 0.2714, 0.3965], ["Si", 0.4829, 0.4772, 0.3905], ["Si", 0.7664, 0.7653, 0.3961], ["Si", 0.1217, 0.3715, 0.3544], ["Si", 0.3755, 0.1273, 0.3586], ["Si", 0.1254, 0.869, 0.3596], ["Si", 0.3762, 0.6303, 0.3572], ["Si", 0.6262, 0.3702, 0.3541], ["Si", 0.8698, 0.1227, 0.3579], ["Si", 0.6274, 0.8717, 0.3557], ["Si", 0.879, 0.6193, 0.3605], ["Si", 0.997, 0.2442, 0.3167], ["Si", 0.2476, 0.0001, 0.3189], ["Si", 0.0008, 0.7452, 0.3185], ["Si", 0.249, 0.503, 0.3174], ["Si", 0.4987, 0.2465, 0.3163], ["Si", 0.7484, 0.0006, 0.3167], ["Si", 0.5009, 0.7496, 0.3164], ["Si", 0.7519, 0.5023, 0.3176], ["Si", 0.125, 0.125, 0.2776], ["Si", 0.375, 0.375, 0.2776], ["Si", 0.125, 0.625, 0.2776], ["Si", 0.375, 0.875, 0.2776], ["Si", 0.625, 0.125, 0.2776], ["Si", 0.875, 0.375, 0.2776], ["Si", 0.625, 0.625, 0.2776], ["Si", 0.875, 0.875, 0.2776], ["Si", 0.0, 0.0, 0.2379], ["Si", 0.25, 0.25, 0.2379], ["Si", 0.0, 0.5, 0.2379], ["Si", 0.25, 0.75, 0.2379], ["Si", 0.5, 0.0, 0.2379], ["Si", 0.75, 0.25, 0.2379], ["Si", 0.5, 0.5, 0.2379], ["Si", 0.75, 0.75, 0.2379], ["Si", 0.125, 0.375, 0.1983], ["Si", 0.375, 0.125, 0.1983], ["Si", 0.125, 0.875, 0.1983], ["Si", 0.375, 0.625, 0.1983], ["Si", 0.625, 0.375, 0.1983], ["Si", 0.875, 0.125, 0.1983], ["Si", 0.625, 0.875, 0.1983], ["Si", 0.875, 0.625, 0.1983], ["Si", 0.0, 0.25, 0.1586], ["Si", 0.25, 0.0, 0.1586], ["Si", 0.0, 0.75, 0.1586], ["Si", 0.25, 0.5, 0.1586], ["Si", 0.5, 0.25, 0.1586], ["Si", 0.75, 0.0, 0.1586], ["Si", 0.5, 0.75, 0.1586], ["Si", 0.75, 0.5, 0.1586], ["Si", 0.125, 0.125, 0.119], ["Si", 0.375, 0.375, 0.119], ["Si", 0.125, 0.625, 0.119], ["Si", 0.375, 0.875, 0.119], ["Si", 0.625, 0.125, 0.119], ["Si", 0.875, 0.375, 0.119], ["Si", 0.625, 0.625, 0.119], ["Si", 0.875, 0.875, 0.119], ["Si", 0.9999, 0.0033, 0.0782], ["Si", 0.2475, 0.2488, 0.0806], ["Si", 0.9997, 0.5029, 0.0804], ["Si", 0.2495, 0.7488, 0.0782], ["Si", 0.4999, 0.0042, 0.0806], ["Si", 0.7466, 0.2499, 0.0776], ["Si", 0.5023, 0.5019, 0.078], ["Si", 0.7507, 0.7477, 0.0798], ["Si", 0.1221, 0.375, 0.0428], ["Si", 0.3764, 0.1301, 0.0412], ["Si", 0.1253, 0.877, 0.0383], ["Si", 0.3785, 0.6274, 0.0376], ["Si", 0.6234, 0.3766, 0.036], ["Si", 0.8742, 0.1275, 0.0371], ["Si", 0.6255, 0.8779, 0.0429], ["Si", 0.8766, 0.6243, 0.0392], ["Si", 0.9807, 0.2799, 0.0009], ["Si", 0.2782, 0.9837, 0.0028], ["Si", 0.9739, 0.7746, 0.0008], ["Si", 0.2619, 0.4793, 0.0039], ["Si", 0.4673, 0.276, 0.9988], ["Si", 0.7637, 0.9773, 0.0015], ["Si", 0.4889, 0.779, 0.0013], ["Si", 0.774, 0.4831, 0.9988], ["O", 0.2762, 0.0577, 0.7637], ["Hf", 0.8077, 0.7699, 0.738], ["O", 0.1517, 0.0561, 0.5151], ["O", 0.4924, 0.6961, 0.4727], ["O", 0.4004, 0.5251, 0.7404], ["O", 0.9835, 0.8069, 0.6112], ["Hf", 0.6287, 0.6973, 0.5995], ["Si", 0.6786, 0.544, 0.6837], ["O", 0.1539, 0.8783, 0.6577], ["O", 0.0175, 0.7419, 0.9558], ["O", 0.8606, 0.7921, 0.6828], ["O", 0.8238, 0.5251, 0.6783], ["O", 0.0603, 0.4694, 0.5244], ["O", 0.5611, 0.5147, 0.4289], ["Si", 0.0792, 0.4673, 0.8508], ["O", 0.1336, 0.5549, 0.8841], ["Hf", 0.1777, 0.4209, 0.478], ["O", 0.0692, 0.5458, 0.8107], ["O", 0.8081, 0.2345, 0.8484], ["O", 0.1071, 0.6526, 0.6881], ["O", 0.9137, 0.9997, 0.6493], ["Hf", 0.4436, 0.7812, 0.8907], ["Si", 0.3219, 0.7059, 0.5658], ["O", 0.3818, 0.8882, 0.4065], ["O", 0.0565, 0.2289, 0.9636], ["O", 0.3055, 0.8025, 0.8532], ["O", 0.8984, 0.6966, 0.84], ["O", 0.053, 0.1009, 0.7227], ["O", 0.0824, 0.2534, 0.6548], ["O", 0.6063, 0.6001, 0.6461], ["O", 0.7442, 0.8274, 0.6164], ["O", 0.8773, 0.3804, 0.9855], ["O", 0.4342, 0.2417, 0.7551], ["O", 0.7068, 0.7303, 0.791], ["Hf", 0.926, 0.8744, 0.913], ["O", 0.0868, 0.8188, 0.8869], ["Hf", 0.5791, 0.8805, 0.7952], ["O", 0.9432, 0.4213, 0.8637], ["O", 0.0609, 0.4903, 0.6227], ["O", 0.1248, 0.0132, 0.5984], ["Si", 0.6114, 0.6185, 0.4582], ["O", 0.262, 0.1152, 0.6583], ["Hf", 0.0994, 0.1398, 0.47], ["O", 0.7022, 0.0165, 0.9599], ["O", 0.2054, 0.2586, 0.4388], ["O", 0.0265, 0.0286, 0.434], ["O", 0.7027, 0.5741, 0.5664], ["O", 0.3656, 0.3927, 0.4044], ["Hf", 0.4637, 0.2457, 0.5211], ["O", 0.867, 0.8695, 0.4094], ["O", 0.3813, 0.1265, 0.5562], ["O", 0.2209, 0.7895, 0.5883], ["O", 0.3118, 0.5341, 0.4815], ["O", 0.8767, 0.3694, 0.7903], ["Si", 0.9635, 0.3487, 0.5282], ["O", 0.9131, 0.9284, 0.7634], ["O", 0.2285, 0.0519, 0.9638], ["Hf", 0.163, 0.6574, 0.9279], ["Hf", 0.1109, 0.9862, 0.7676], ["Hf", 0.567, 0.0734, 0.9271], ["O", 0.1678, 0.3548, 0.8431], ["O", 0.4602, 0.7309, 0.5816], ["Hf", 0.4608, 0.6828, 0.7244], ["O", 0.3866, 0.8851, 0.9903], ["O", 0.5747, 0.383, 0.5378], ["Si", 0.871, 0.8595, 0.6402], ["Si", 0.8322, 0.3775, 0.8349], ["O", 0.3126, 0.3528, 0.6762], ["Si", 0.1197, 0.8684, 0.6103], ["Hf", 0.0062, 0.5073, 0.6777], ["Si", 0.3453, 0.6791, 0.4792], ["O", 0.572, 0.7466, 0.9617], ["O", 0.8139, 0.1539, 0.7464], ["Hf", 0.9642, 0.2589, 0.7542], ["O", 0.453, 0.7852, 0.7685], ["Si", 0.997, 0.6728, 0.8045], ["O", 0.6051, 0.1364, 0.5044], ["Hf", 0.1554, 0.4372, 0.5793], ["Si", 0.7956, 0.0223, 0.7651], ["Si", 0.668, 0.6672, 0.9345], ["Si", 0.166, 0.8456, 0.8465], ["Si", 0.1086, 0.1078, 0.9413], ["O", 0.7263, 0.4833, 0.8399], ["O", 0.1003, 0.7824, 0.8083], ["O", 0.3314, 0.7059, 0.9289], ["O", 0.9935, 0.2762, 0.4874], ["O", 0.0361, 0.2781, 0.5632], ["O", 0.7039, 0.7112, 0.4359], ["O", 0.4576, 0.9419, 0.9137], ["O", 0.067, 0.4911, 0.4368], ["O", 0.2541, 0.3005, 0.5194], ["O", 0.9381, 0.6722, 0.7615], ["O", 0.5852, 0.6335, 0.8964], ["Hf", 0.7198, 0.6651, 0.8463], ["O", 0.3328, 0.7443, 0.6897], ["O", 0.1486, 0.1431, 0.8981], ["O", 0.6929, 0.9282, 0.7458], ["O", 0.281, 0.564, 0.5712], ["O", 0.6525, 0.6572, 0.7161], ["O", 0.5019, 0.0397, 0.7922], ["O", 0.7451, 0.0263, 0.8107], ["O", 0.3627, 0.3787, 0.9877], ["O", 0.5088, 0.2134, 0.958], ["O", 0.8228, 0.3895, 0.5327], ["O", 0.6855, 0.5483, 0.4921], ["Si", 0.5831, 0.1565, 0.4582], ["O", 0.0028, 0.004, 0.9433], ["O", 0.0272, 0.3876, 0.7189], ["Hf", 0.2066, 0.1444, 0.5624], ["O", 0.6985, 0.2238, 0.4362], ["Si", 0.7676, 0.0933, 0.8536], ["O", 0.5829, 0.8103, 0.849], ["O", 0.3109, 0.7441, 0.5199], ["O", 0.1527, 0.9849, 0.8309], ["O", 0.2515, 0.2962, 0.6035], ["O", 0.179, 0.5362, 0.9694], ["Si", 0.3895, 0.1303, 0.7837], ["Hf", 0.4397, 0.3698, 0.7167], ["Hf", 0.0759, 0.0733, 0.6664], ["O", 0.458, 0.2397, 0.462], ["O", 0.7222, 0.5529, 0.9594], ["O", 0.3446, 0.1808, 0.8259], ["O", 0.5571, 0.0318, 0.4334], ["O", 0.7779, 0.7465, 0.9127], ["O", 0.6395, 0.1006, 0.8768], ["O", 0.2605, 0.7318, 0.4437], ["O", 0.8589, 0.9976, 0.876], ["Hf", 0.1747, 0.1768, 0.8424], ["O", 0.8576, 0.8651, 0.9871], ["O", 0.873, 0.3691, 0.4094], ["Si", 0.187, 0.7764, 0.6929], ["Si", 0.6938, 0.4702, 0.5325], ["Si", 0.2337, 0.2575, 0.6502], ["O", 0.0549, 0.1659, 0.7955], ["O", 0.6031, 0.423, 0.6972], ["O", 0.1525, 0.8526, 0.731]]}, "definitions": "The barrier for holes is the channel's valence edge less the insulator's, and that for electrons is the insulator's conduction edge less the channel's. By our own rule, the glass's valence edge passes over one filled level for every 20 anions, which in oxides usually puts it 0.2 to 0.7 eV under the highest, and with nitrogen can put it further. Its conduction edge passes over up to as many empty levels that are spread over fewer than ten atoms.", "run_times": ["r²SCAN and HSE06 on the channel's crystal in our DFT code (8 atoms): 26 s on 16 vCPUs (Intel Xeon).", "melt, quench and vibrations of the glass with PET-MAD, 6 runs (108 atoms): 848 to 2,033 s each on 4 vCPUs (AMD EPYC, Intel Xeon).", "r²SCAN relaxation of the glass in our DFT code, 6 runs (108 atoms): 125 to 521 s each on 16 vCPUs (AMD EPYC, Intel Xeon).", "levels of the glass in our DFT code, once with HSE06 and twice with dielectric-dependent PBE0, 6 runs (108 atoms): 339 to 556 s each on 16 vCPUs (AMD EPYC).", "melt and quench of the insulator on the channel with PET-MAD, 10 runs (224 atoms): 469 to 1,367 s each on 16 vCPUs (AMD EPYC, Intel Xeon).", "r²SCAN relaxation of the stack in our DFT code, 10 runs (224 atoms): 156 to 368 s each on 16 vCPUs (AMD EPYC, Intel Xeon)."]}